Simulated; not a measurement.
{"film": "amorphous In–Ga oxide (In:Ga = 2:1)", "defect": "one added H", "method": "Plane-wave PAW DFT in VASP 6.6.1, with the potentials In_d, Ga_d_GW, Zn, O and H, at 450 eV, in a periodic amorphous cell of about 72 metal atoms, made self-consistent at the one k-point (¼, ¼, ¼). Each run begins with a rough one in PBEsol, which in a charged cell gives a BRMIX warning, as it starts from neutral atoms. Every run is a single point at a structure that r²SCAN relaxed in our DFT code, in a cell that a learned potential had quenched. A defect's structure is a minimum from a search about one site. It needn't be the lowest there, nor its charge the stable one. The cell has one defect for about 100 O, and a uniform background cancels any charge. Its O are matched to the perfect film's by the least movement, which also names any vacant site, and a distance from the defect is from the nearest of that site and its H. The O K edge is the absorption of X-rays by one O's 1s electron, in the dipole approximation, as the mean of three polarisations. The cell is made self-consistent, without spin, with a whole 1s electron or half of one taken from that O and from the cell, in the meta-GGA r²SCAN or LAK. With that density held, the empty levels are found at four special k-points. A line's energy is its level, plus the cost in total energy of the whole hole in the same functional, plus one constant for each method, which puts crystalline ZnO's highest peak at 537.6 eV, the median of seven published spectra, which span 1.1 eV. Lines are Gaussians, 1 eV wide at half height, and there are no vibrations or excitations of a second electron. Everything is for 528 to 548 eV. The edge is where the cross-section first reaches 0.25 Mb, the mean energy is weighted by it, and a peak is a maximum that stands out by 3% of the highest. An initial-state shift is the depth of r²SCAN's 1s level with no hole, less the mean in the perfect cell. For that, the levels of the half of the atoms that lie furthest from the defect are aligned with the perfect cell's. The O is the hydroxyl's, or at a vacancy the one within 4 Å whose level the vacancy changes most, up or down. It's compared with the O at the same site of the perfect film. A film's spectrum would be the mean over all its O. The initial-state shifts aren't corrected for the charged defect's periodic images or background. In, Ga and Zn count as bonded to O within 2.65, 2.35 and 2.5 Å, and to H within 2.45, 2.2 and 2.25, and H to O within 1.3.", "film's_making": "The film is modelled by 8 cubic, periodic and stoichiometric cells of 180 atoms, with no surface and no hydrogen of their own. A learned potential cooled each from a melt, at 10 K/ps from 1,900 to 700 K, at no pressure. r²SCAN relaxed the cells to zero pressure, though a cube keeps a shear stress of about 1 GPa, and aged them: it put a vacancy (neutral, and +2) or a proton at each O, or a hydride beside each metal atom, relaxed, undid that and relaxed again, and kept any form that was over 0.04 eV lower with no O–O or metal–metal bond. A wider search can still find lower ones. A sputtered or ALD film isn't made so, and its structure may differ.", "known_errors": "At three sites in r²SCAN with a whole hole, a 3×3×3 mesh in place of the four k-points changed the cross-section by 1% on average, and moved the edge and peaks by at most 0.1 eV, though a faint peak can come or go. No larger cell was tried, and no second code has repeated a spectrum.", "lab_check": "Six measured peaks of crystalline β-Ga₂O₃, In₂O₃ and Mg(OH)₂ were compared with our nearest ones. On the scale that we had fixed beforehand, from the highest peaks of ZnO and MgO, r²SCAN's with a whole hole were 1.0 eV off on average, or 30% of the peaks' spacing, which misses our bar of 15%. That matched different peaks of MgO, so after seeing the spectra we set the scale here on ZnO alone. On it the miss is 0.5 eV (15%) with a whole hole in either functional, which is no fresh test. Half a hole does as well on the oxides, but gives no separate first peak in the hydroxide. The heights weren't checked, and we found no measured spectrum of a film like these or of a defect.", "series": "O K edges: added H atoms in amorphous In–Ga oxide (In:Ga = 2:1)", "cell": {"name": "cell 8, site 146", "atoms_with_no_defect": "In48 Ga24 O108", "side_Å": 13.11, "film's_density_g/cm³": 6.44}, "charge": "+1", "hydrogen_is": "a hydroxyl", "atoms_within_4_Å_of_the_defect_or_described_below,_by_their_numbers_in_this_cell,_xyz_in_Å": "H 180: 0.00 0.00 0.00; O 146: 0.26 0.20 0.95; O 149: 0.48 -0.28 -1.46; In 30: 2.09 0.86 -0.39; O 173: -1.50 -1.77 0.06; In 9: -0.36 -1.67 1.89; In 5: 0.26 -2.39 -1.36; In 41: -2.75 0.03 -0.33; In 37: -0.39 1.84 2.07; O 126: -2.21 1.80 0.77; In 36: -0.20 1.28 -2.71; O 161: 1.34 -2.67 0.61; O 97: 1.19 2.40 -1.52; O 111: 3.08 -0.35 0.92; O 118: 1.88 2.38 1.13; O 159: -1.46 -0.09 3.07; O 164: -1.91 2.22 -1.80; O 84: -2.88 -0.80 -2.23; O 160: 1.11 -1.45 3.44; Ga 57: 3.07 -2.20 1.11; Ga 54: -1.70 3.55 -0.51; O 72: 1.01 1.17 3.67; In 47: 2.67 0.09 2.96; O 170: -0.61 3.80 1.03", "O": "atom 146", "is": "a hydroxyl's O", "neighbours_(and_how_many_O_each_metal_has)": "In at 2.09 Å (7 O), In at 2.19 Å (6 O), In at 2.36 Å (6 O); H at 1.006 Å", "from_the_defect_Å": 1.01, "in_the_perfect_film": "In at 2.07 Å (7 O), In at 2.20 Å (6 O), In at 2.22 Å (6 O), In at 2.44 Å (6 O)", "moved_from_there_Å": 0.45, "initial-state_shift_in_r²SCAN_eV": 0.3, "of_which_the_change_from_the_perfect_film_eV": 0.68, "absorption_in_the_perfect_film": {"cross-section_in_Mb_at_every_0.5_eV_from_528_eV": {"r²SCAN, whole hole": "0.00 0.00 0.00 0.01 0.02 0.07 0.19 0.38 0.62 0.87 0.91 0.77 0.59 0.49 0.52 0.56 0.59 0.65 0.73 0.73 0.67 0.65 0.74 0.81 0.70 0.53 0.42 0.39 0.37 0.35 0.35 0.36 0.36 0.35 0.34 0.34 0.33 0.34 0.36 0.36 0.36", "r²SCAN, half a hole": "0.00 0.00 0.01 0.03 0.07 0.15 0.27 0.43 0.68 0.92 1.00 0.85 0.62 0.56 0.61 0.62 0.66 0.76 0.82 0.81 0.75 0.80 0.97 1.02 0.86 0.66 0.56 0.49 0.44 0.43 0.43 0.43 0.42 0.41 0.41 0.39 0.38 0.39 0.39 0.39 0.41", "LAK, whole hole": "0.00 0.00 0.00 0.01 0.03 0.08 0.20 0.39 0.61 0.82 0.85 0.73 0.57 0.51 0.54 0.55 0.56 0.63 0.71 0.70 0.63 0.60 0.70 0.77 0.68 0.52 0.42 0.39 0.37 0.35 0.35 0.37 0.36 0.35 0.34 0.33 0.33 0.33 0.35 0.36 0.36"}, "peaks_in_eV_(and_Mb)": {"r²SCAN, whole hole": "532.8 (0.92), 537.2 (0.74), 539.4 (0.81)", "r²SCAN, half a hole": "532.9 (1.00), 537.1 (0.83), 539.4 (1.03)", "LAK, whole hole": "532.8 (0.87), 537.1 (0.72), 539.5 (0.77)"}, "edge_eV": {"r²SCAN, whole hole": 531.18, "r²SCAN, half a hole": 530.93, "LAK, whole hole": 531.14}, "mean_energy_eV": {"r²SCAN, whole hole": 538.37, "r²SCAN, half a hole": 538.41, "LAK, whole hole": 538.38}}, "absorption_with_the_defect": {"cross-section_in_Mb_at_every_0.5_eV_from_528_eV": {"r²SCAN, whole hole": "0.00 0.00 0.00 0.00 0.00 0.00 0.00 0.02 0.05 0.12 0.21 0.35 0.56 0.67 0.62 0.51 0.49 0.55 0.62 0.64 0.74 1.05 1.29 1.23 1.16 1.29 1.25 0.97 0.75 0.60 0.49 0.42 0.38 0.37 0.36 0.31 0.29 0.30 0.31 0.31 0.29", "r²SCAN, half a hole": "0.00 0.00 0.00 0.00 0.00 0.00 0.02 0.05 0.09 0.15 0.22 0.38 0.57 0.67 0.57 0.43 0.42 0.49 0.51 0.52 0.62 0.79 0.90 0.93 1.05 1.37 1.56 1.50 1.35 1.11 0.81 0.66 0.59 0.55 0.49 0.43 0.40 0.38 0.37 0.35 0.34", "LAK, whole hole": "0.00 0.00 0.00 0.00 0.00 0.00 0.00 0.02 0.05 0.11 0.19 0.30 0.50 0.64 0.62 0.55 0.52 0.56 0.61 0.63 0.71 1.01 1.28 1.22 1.09 1.16 1.21 1.00 0.77 0.62 0.51 0.43 0.39 0.37 0.36 0.32 0.29 0.30 0.31 0.30 0.28"}, "peaks_in_eV_(and_Mb)": {"r²SCAN, whole hole": "534.5 (0.68), 539.1 (1.30), 540.7 (1.32)", "r²SCAN, half a hole": "534.5 (0.67), 541.1 (1.56)", "LAK, whole hole": "534.7 (0.64), 539.1 (1.29), 540.8 (1.23)"}, "edge_eV": {"r²SCAN, whole hole": 533.18, "r²SCAN, half a hole": 533.11, "LAK, whole hole": 533.3}, "mean_energy_eV": {"r²SCAN, whole hole": 539.76, "r²SCAN, half a hole": 540.36, "LAK, whole hole": 539.82}}, "change_from_the_perfect_film_eV": {"edge": {"r²SCAN, whole hole": 2.0, "r²SCAN, half a hole": 2.18, "LAK, whole hole": 2.16}, "mean energy": {"r²SCAN, whole hole": 1.39, "r²SCAN, half a hole": 1.95, "LAK, whole hole": 1.44}}, "run_times": ["r²SCAN ground state, with core levels and field gradients, in VASP, 2 runs (180 to 181 atoms): 626 to 670 s each on 16 vCPUs (Intel Xeon).", "r²SCAN single point with a core hole, and its absorption at that density, in VASP, 2 runs (180 to 181 atoms): 2,439 to 2,575 s each on 16 vCPUs (AMD EPYC, Intel Xeon).", "r²SCAN single point with half a core hole, and its absorption at that density, in VASP, 2 runs (180 to 181 atoms): 2,772 to 2,783 s each on 16 vCPUs (AMD EPYC).", "LAK single point with a core hole, and its absorption at that density, in VASP, 2 runs (180 to 181 atoms): 1,640 to 3,460 s each on 16 vCPUs (AMD EPYC, Intel Xeon).", "LAK ground state, with core levels and field gradients, in VASP, 2 runs (180 to 181 atoms): 780 to 1,210 s each on 16 vCPUs (AMD EPYC, Intel Xeon)."]}